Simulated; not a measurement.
{"property": "capture of carriers at a defect's level", "host": "monoclinic HfO₂", "formula": "HfO2", "space_group": "P2_1/c", "defect": "Al on a site of Hf next to Y on a site of Hf", "symbol": "Al_Hf–Y_Hf", "level": "(-1/-2)", "series": ["Capture at the levels of Al_Hf–Y_Hf in monoclinic HfO₂", "Capture at the (-1/-2) level of Al_Hf in monoclinic HfO₂, alone and with a neighbouring defect", "Capture at the (-1/-2) level of Y_Hf in monoclinic HfO₂, alone and with a neighbouring defect"], "method": "Every value is calculated by DFT, and not measured, in our plane-wave PAW DFT code. Each is under its method's name: the screened hybrid HSE06; DD-r²SCAN, which is r²SCAN with a share of 1/ε∞ = 0.22 of unscreened exact exchange; the middle-range hybrid HISS; or plain r²SCAN, whose gap is too narrow. The cell has 144 sites, on r²SCAN's lattice, with one mean-value k-point and smooth cutoffs centred on 510 eV (HSE06 and HISS) and 540 eV (DD-r²SCAN and r²SCAN). Each charge's start came from a search of many sites, shapes and spins in r²SCAN and HSE06, on an earlier build. HSE06 relaxed those starts. To find two states that a downhill path joins, one charge's structure is then given the other charge and relaxed. Each method relaxed both states at those spins, and followed each along the line through the minima, with closed shells kept unpolarised. Lower electronic states were searched for at both minima's structures, and not at the other points. The points take a looser SCF tolerance than the default, which moved a test's energy by under 0.2 meV. Where the carrier leaves its orbital on the defect, the difference of the two curves is extended as a straight line. Levels have Kumagai and Oba's correction (Phys. Rev. B 89, 195205), and count from that method's own band edges. The ions beyond the cell are added, as a second vibration that a point charge displaces, to the relaxation energies, Huang–Rhys factors, light, barriers and cross-sections. Cross-sections follow Alkauskas, Yan and Van de Walle (Phys. Rev. B 90, 075202), on each method's anharmonic curves. All take HSE06's electron–phonon coupling with the bands within 26 meV of the edge, uncorrected for the cell's charge, and a point charge's Sommerfeld factor at HSE06's harmonic mean mass. That analysis is by our own code. There is no spin–orbit coupling, dispersion term, vibrational entropy or narrowing of the gap by vibrations.", "lab_check": {"result": "This kind missed most of the marks that were set before it was compared with measurements. Only its levels passed. The figures are HSE06's, mostly for Si, Ge and GaN, and no gate oxide or silicon nitride was checked.", "levels": "Passed in HSE06 and DD-r²SCAN, and missed in the other two. 55 of 57 were found, and missed by 0.13 eV on average (10% of the gap), and by up to 0.67. DD-r²SCAN's missed by 0.13, HISS's by 0.18 and r²SCAN's by 0.28. Differences within a host missed by 0.14 eV, which is 90% of their mean size, though those over 0.2 eV had the right sign in 93% of pairs. The only three in oxides (Ga₂O₃ and ZnO) were all about 0.4 eV too shallow (34 to 71% of their depth). HSE06's gaps of GaN and AlN are 8% too narrow, and the other hybrids' 5 to 16% too wide. Oxides' gaps may be further off.", "relaxation_energies": "Missed. 20 were too large by 0.17 eV on average (53% of the measured mean), as an offset and not a factor, and the other hybrids' were larger still. In GaN about 0.07 eV of that comes from how the measured ones are defined. Changes within a host were good to 28%, and those over 0.1 eV had the right sign in 96% of pairs. Ten phonon energies were 37% too low, largely as they leave out the ions beyond the cell.", "light": "Missed. All 16 energies were too low, by 0.45 eV on average (17%; DD-r²SCAN's missed by 12% and HISS's by 11%) and by up to 1.3 in ZnO, though changes over 0.2 eV within a host all had the right sign. Ten widths in GaN were within 11% on average, but their order was unreliable.", "cross_sections": "Missed badly. 30 of 44 got a value. The 16 that release under three times their relaxation energy were off by a median factor of 10, and by up to 10⁵. The other 14 were off by a median factor of about 6,000, and by up to 10¹⁰ or more, nearly all too low, as were all 7 at attractive centres.", "barriers": "Missed. The cross-sections' own had a value for only 11, which missed by 0.02 eV on average, or as much as their size. Of the 16 classical barriers on the curves, 8 were under 0.1 eV, and the rest were 0.12 to 2.3 eV. So a high barrier or a small cross-section here doesn't show that the real capture is slow."}, "known_error": "A random sample, of 69 levels of 25 defects, was repeated in HSE06 in a cell about twice as large, at one k-point. In gaps over 2 eV the levels moved by 0.3% of the gap on average, the relaxation energies by 1.5% of their mean and the barriers by 5% of theirs. In narrower gaps those were 1.3%, 7% and 27%, the last mostly in a few cases. Cross-sections typically moved under twofold, but at worst by over 10⁵ (in Ge). By the later, fuller set of those repeats, about one in nine distances between the minima, and one in seven Huang–Rhys factors, moved by 10% or more. Searching 26 crossings in all coordinates changed their barriers by about 20% of their mean, and lowered 5 by over 0.1 eV. In a small cell, VASP's HSE06 repeated 172 sums of the two relaxation energies to 0.3% of their mean in the wider gaps, and to 0.5% in the narrower. In one more it ended in another electronic state, and was 55% higher. A barrier that rests on an extended curve is rough. Searching 61 defects again, with three times the random moves, found a lower state at 7 of their 183 stable charges (4%).", "definitions": "Q is the mass-weighted distance along the straight line from the higher charge's minimum (x = 0) to the lower's (x = 1). A charge's relaxation energy is its energy at the other's structure above its own minimum. Its phonon energy is from the cell's curvature along Q about that minimum, and its Huang–Rhys factor counts the phonons in its relaxation. A barrier on the curves is the least classical energy at which the two states meet, with the carrier at its band's edge. Tunnelling or a crossing off the line can make a real activation energy far lower, and a repulsive centre's field adds to it. Marcus's is (released − λ)²/4λ, for the mean relaxation energy λ, where the two are within twofold. A capture is inverted if it releases more than the final charge's relaxation energy. Light's energies are vertical ones, between the level and that band's edge. They're given where they lie in the gap and both charges keep the carrier on the defect, and don't show that it glows. A width is at half height, for a Gaussian. It takes one vibration along the line for all those in the cell, and so is narrower than they would give wherever soft and stiff ones both take part. A cross-section is for direct capture by many phonons alone, into one final structure, and is the coefficient over √(3kT/m), with the density-of-states mass. It leaves out capture through excited or hydrogen-like states, other vibrations, Auger capture and light, so a real one can be far larger. The carrier is taken to be in its band, though many oxides trap holes by themselves. A host's atom between the sites, with an empty site beside it, has sometimes just swung aside by about 1 Å, with its bonds whole. A small v is a vacancy.", "notes_with_values_in_HSE06_unless_they_name_another_method": ["In this host HSE06 traps a hole with no defect, about 0.11 eV from its band's edge. So a defect binds one only by as much as its level is deeper than that.", "Some of these results are doubtful; see the notes after them."], "band_gap_eV": {"HSE06": 5.72, "DD-r²SCAN": 6.58, "HISS": 6.58, "r²SCAN": 4.59}, "level_above_valence_band_eV": {"HSE06": 1.3, "DD-r²SCAN": 1.74, "HISS": 1.75, "r²SCAN": 0.65}, "distance_between_the_minima_u½Å": {"HSE06": 2.97, "DD-r²SCAN": 3.01, "HISS": 3.08, "r²SCAN": 2.69}, "longest_move_of_an_atom_Å": {"HSE06": 0.25, "DD-r²SCAN": 0.25, "HISS": 0.24, "r²SCAN": 0.21}, "part_of_each_relaxation_energy_from_ions_beyond_the_cell_eV": 0.28, "states": [{"charge": -1, "net_spin_μB": 1, "structure_in_HSE06": "One Al lies 0.33 Å from a 7-fold site of Hf, with 6 O at 1.85 to 2.16 Å. One Y lies on a 7-fold site of Hf, with 7 O at 2.14 to 2.52 Å. Those two atoms are 3.93 Å apart.", "relaxation_is_a_rough_one_from_an_extended_curve_in": "HSE06, DD-r²SCAN and r²SCAN", "relaxation_energy_eV": {"HSE06": 1.2, "DD-r²SCAN": 1.3, "HISS": 1.38, "r²SCAN": 0.93}, "phonon_energy_meV": {"HSE06": 32, "DD-r²SCAN": 33, "HISS": 35, "r²SCAN": 28}, "Huang_Rhys_factor": {"HSE06": 32.0, "DD-r²SCAN": 34.0, "HISS": 35.0, "r²SCAN": 26.0}}, {"charge": -2, "net_spin_μB": 0, "structure_in_HSE06": "One Al lies on a 7-fold site of Hf, with 6 O at 1.86 to 2.12 Å. One Y lies on a 7-fold site of Hf, with 7 O at 2.16 to 2.42 Å. Those two atoms are 3.74 Å apart.", "relaxation_energy_eV": {"HSE06": 1.69, "DD-r²SCAN": 1.76, "HISS": 1.88, "r²SCAN": 1.34}, "phonon_energy_meV": {"HSE06": 37, "DD-r²SCAN": 37, "HISS": 38, "r²SCAN": 35}, "Huang_Rhys_factor": {"HSE06": 42.0, "DD-r²SCAN": 43.0, "HISS": 46.0, "r²SCAN": 34.0}}], "electron_capture": {"reaction": "Al_Hf–Y_Hf(-1) + e⁻ → Al_Hf–Y_Hf(-2)", "centre": "repulsive", "energy_released_eV": {"HSE06": 4.42, "DD-r²SCAN": 4.84, "HISS": 4.83, "r²SCAN": 3.94}, "Marcus's_barrier_eV": {"HSE06": 1.54, "DD-r²SCAN": 1.79, "HISS": 1.56, "r²SCAN": 1.72}, "emitted_light_eV": {"HSE06": 2.73, "DD-r²SCAN": 3.08, "HISS": 2.95, "r²SCAN": 2.59}, "its_width_at_0_K_eV": {"HSE06": 0.68, "DD-r²SCAN": 0.69, "HISS": 0.71, "r²SCAN": 0.62}, "absorbed_light_that_frees_the_carrier_eV": {"HISS": 6.21}, "direct_multiphonon_cross_section_at_300_K_cm²": {"HSE06": "under 1e-24", "DD-r²SCAN": "under 1e-24", "HISS": "under 1e-24", "r²SCAN": "under 1e-24"}, "in_HSE06": {"coupling_eV_per_u½Å": 0.014, "coupling_taken_at": "Al_Hf–Y_Hf(-1)", "Sommerfeld_factor_at_300_K": 0.009}}, "hole_capture": {"reaction": "Al_Hf–Y_Hf(-2) + h⁺ → Al_Hf–Y_Hf(-1)", "centre": "attractive", "energy_released_eV": {"HSE06": 1.3, "DD-r²SCAN": 1.74, "HISS": 1.75, "r²SCAN": 0.65}, "barrier_rests_on_an_extended_curve_in": "HSE06, DD-r²SCAN, HISS and r²SCAN", "barrier_on_the_curves_eV": {"HSE06": 0.0, "DD-r²SCAN": 0.05, "HISS": 0.04, "r²SCAN": 0.02}, "Marcus's_barrier_eV": {"HSE06": 0.0, "DD-r²SCAN": 0.01, "HISS": 0.0, "r²SCAN": 0.05}, "emitted_light_eV": {"HISS": 0.37}, "absorbed_light_that_frees_the_carrier_eV": {"HSE06": 2.99, "DD-r²SCAN": 3.5, "HISS": 3.63, "r²SCAN": 1.99}, "doubts_on_the_cross_section": "A value over 1.4e-14 cm² passes what s-wave scattering allows at 300 K, so it only shows that the capture is very fast.", "direct_multiphonon_cross_section_at_300_K_cm²": {"HSE06": 5.8e-13, "DD-r²SCAN": 1.9e-13, "HISS": 2.5e-13, "r²SCAN": 2.2e-13}, "its_range_among_the_hybrids_in_decades": 0.5, "in_HSE06": {"coupling_eV_per_u½Å": 0.025, "coupling_taken_at": "Al_Hf–Y_Hf(-1)", "Sommerfeld_factor_at_300_K": 30.0, "coefficient_at_300_K_cm³_per_s": 3.9e-06, "cross_section_cm²": {"150 K": 1.3e-12, "450 K": 3.5e-13}, "its_activation_energy_near_300_K_eV": -0.03}}, "agreement_between_methods": {"the_level_lies": {"in the gap's lower half": "HSE06, DD-r²SCAN, HISS and r²SCAN"}, "the_lower_barrier_on_the_curves_is": {"the hole's": "HSE06, DD-r²SCAN, HISS and r²SCAN"}, "the_electron's_capture_is": {"inverted": "HSE06, DD-r²SCAN, HISS and r²SCAN"}, "the_hole's_capture_is": {"inverted": "HSE06, DD-r²SCAN and HISS", "not inverted": "r²SCAN"}, "range_of_λ_among_the_hybrids_as_percent_of_its_mean": 12}, "atoms_in_HSE06": {"orbital_that_takes_the_carrier": "By Löwdin's projections at x = 0.5 and one k-point, which can make like atoms differ, it has 41% on O2 (mostly p) and 38% on O13 (mostly p), and 6% on the half of the atoms that is furthest from the defect.", "bonds_and_near_distances_that_change_most_Å_from_-1_to_-2": ["O2–O13 2.17 → 2.55", "O2–Y1 2.525 → 2.232", "O4–Al1 1.943 → 2.092", "Hf1–O14 2.106 → 2.208", "Hf3–O13 2.126 → 2.027", "Hf1–O2 2.148 → 2.064", "Hf2–O13 2.149 → 2.080"], "columns": "atom | place at x = 0, in Å from the defect's middle | move to x = 1, in Å | moments at x = 0 and 1, in μB | Bader charges likewise", "nearest_atoms": ["Al1 | -1.38 -1.37 0.32 | 0.07 0.11 -0.06 | 0.01 0.00 | 2.59 2.59", "Y1 | 1.38 1.37 -0.32 | -0.04 -0.04 0.00 | 0.02 0.00 | 2.27 2.26", "O1 | 0.25 -2.24 0.39 | 0.01 -0.02 0.01 | 0.01 0.00 | -1.46 -1.46", "O2 | -0.77 0.09 -0.70 | 0.24 0.07 0.04 | 0.51 0.00 | -1.15 -1.50", "O3 | -0.68 -0.52 1.92 | 0.01 -0.01 0.03 | 0.01 0.00 | -1.45 -1.44", "O4 | -2.45 -2.67 1.28 | -0.01 0.00 -0.01 | 0.00 0.00 | -1.49 -1.46", "O5 | -2.10 -2.47 -1.24 | 0.02 0.03 -0.01 | 0.00 0.00 | -1.47 -1.48", "O6 | 0.23 3.02 0.42 | 0.02 0.03 0.00 | 0.00 0.00 | -1.37 -1.37", "O7 | -2.98 -0.10 1.02 | 0.05 -0.01 -0.04 | 0.00 0.00 | -1.46 -1.47", "O8 | 2.16 -0.11 1.13 | 0.02 -0.01 0.01 | 0.00 0.00 | -1.42 -1.42", "O9 | 0.64 2.10 -2.29 | -0.01 0.01 -0.01 | 0.00 0.00 | -1.37 -1.37", "O10 | 3.04 2.58 -1.37 | 0.02 0.00 -0.01 | 0.00 0.00 | -1.42 -1.42", "O11 | 2.59 -0.17 -1.57 | 0.02 -0.01 0.00 | 0.00 0.00 | -1.42 -1.41", "O12 | 2.61 2.51 1.33 | 0.01 0.01 0.01 | 0.00 0.00 | -1.41 -1.42", "O13 | -2.69 0.08 -1.72 | -0.14 0.01 -0.07 | 0.40 0.00 | -1.12 -1.37", "Hf1 | -1.03 1.01 -2.62 | -0.02 -0.07 0.12 | 0.00 0.00 | 2.75 2.75", "Hf2 | -3.61 1.43 -0.32 | 0.00 -0.04 -0.04 | 0.00 0.00 | 2.78 2.77", "Hf3 | -3.21 -1.58 -2.94 | -0.02 0.05 0.01 | 0.01 0.00 | 2.76 2.75", "O14 | -1.69 2.50 -3.97 | -0.01 -0.01 0.02 | 0.00 0.00 | -1.41 -1.41", "O15 | -4.42 2.14 -2.21 | -0.06 0.05 0.00 | 0.01 0.00 | -1.36 -1.36"]}, "curves_in_HSE06": {"columns": "x | Q in u½Å | the cell's energy in eV above its own minimum, of Al_Hf–Y_Hf(-1) | of Al_Hf–Y_Hf(-2). Brackets mark a point that the curve leaves out, as one charge's electrons are changing their state there or before it, and a dash one that wasn't obtained.", "points": ["-1.34 | -3.98 | 2.630 | (7.975)", "-1.02 | -3.04 | 1.429 | 6.049", "-0.70 | -2.08 | 0.626 | 4.206", "-0.37 | -1.10 | 0.163 | 2.679", "0.00 | 0.00 | 0.000 | 1.404", "0.25 | 0.74 | 0.065 | 0.786", "0.50 | 1.49 | 0.247 | 0.349", "0.75 | 2.23 | 0.520 | 0.088", "1.00 | 2.97 | (0.837) | 0.000", "1.32 | 3.91 | (1.106) | 0.145", "1.64 | 4.87 | – | 0.612", "1.96 | 5.82 | – | 1.420", "2.27 | 6.75 | – | 2.628"]}, "host_crystal": {"primitive_cell_Å": ["5.1136 0.0000 -0.0068", "0.0000 5.1816 0.0000", "-0.8647 0.0000 5.2237"], "supercell_matrix": [[-1, 2, -1], [1, 2, 1], [2, -1, -1]], "nearest_image_Å": 12.4, "means_over_directions_in_r²SCAN": {"optical_permittivity": 4.55, "static_permittivity": 17.6, "mean_longitudinal_optical_phonon_meV": 83}, "masses_of_one_band_and_valley_in_HSE06": {"electron": {"density_of_states": 1.6, "harmonic_mean": 1.3}, "hole": {"density_of_states": 3.1, "harmonic_mean": 2.7}}}, "notes_on_the_results": {"notes_with_values_in_HSE06_unless_they_name_another_method": ["Al_Hf–Y_Hf(-1) is never the lowest charge (a negative U), by at least 0.19 eV: 0 and -2 are equal at 1.49 eV from the valence band's edge."]}, "run_times": ["HSE06 relaxation and search for lower electronic states in our DFT code, 3 runs (144 atoms): 33 to 45 s each on one H100.", "HSE06 in our DFT code: both charges' relaxations, the points of both curves, and the searches for lower electronic states (144 atoms): 313 s on one H100.", "HSE06 relaxation of the perfect supercell, and band edges in the primitive cell, in our DFT code (144 atoms): 19 s on one H200.", "HSE06 electron–phonon couplings with the band edges in our DFT code (144 atoms): 173 s on one H100.", "DD-r²SCAN in our DFT code: both charges' relaxations, the points of both curves, and the searches for lower electronic states (144 atoms): 335 s on one H100.", "DD-r²SCAN relaxation of the perfect supercell, and band edges in the primitive cell, in our DFT code (144 atoms): 17 s on one H200.", "HISS in our DFT code: both charges' relaxations, the points of both curves, and the searches for lower electronic states (144 atoms): 304 s on one H100.", "HISS relaxation of the perfect supercell, and band edges in the primitive cell, in our DFT code (144 atoms): 49 s on one H200.", "r²SCAN in our DFT code: both charges' relaxations, the points of both curves, and the searches for lower electronic states (144 atoms): 1,299 s on 32 vCPUs (AMD EPYC 9755).", "r²SCAN relaxation of the perfect supercell, and band edges in the primitive cell, in our DFT code (144 atoms): 20 s on 32 vCPUs (AMD EPYC)."]}